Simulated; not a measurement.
{"material": "amorphous Fe₆₆B₁₈Zr₁₆", "nominal_atomic_percent": {"B": 18.0, "Fe": 66.0, "Zr": 16.0}, "how_its_cells_were_made": "The learned potential PET-OMat-S 1.0 cooled 4 melts of about 100 atoms (starting temperature 2900 to 3500 K) at 79 to 97 K/ps, with its pressure corrected to DFT's, to 45% of their starting temperature, and then to 300 K in a few ps. VASP, in r²SCAN at one k-point, with collinear spin from a ferromagnetic start, then relaxed each glass's atoms and volume at 0 K. So fast a quench leaves more disorder than a real glass has, and the composition may really crystallise or unmix.", "cell": "Number 4 of 4. One cell's values scatter about the glass's.", "atoms_in_the_cell": {"B": 18, "Fe": 66, "Zr": 16}, "structure": {"method": "A learned potential's quench, relaxed in r²SCAN by VASP.", "cubic_cell_side_angstrom": 10.731, "positions_angstrom": {"B": [[7.28, 7.47, 1.23], [1.31, 4.72, 4.44], [7.17, 2.53, 3.04], [7.88, 2.5, 8.18], [3.09, 9.71, 3.46], [4.48, 3.09, 8.39], [8.97, 5.37, 4.62], [4.64, 5.21, 3.13], [7.07, 10.22, 8.56], [5.96, 4.67, 6.0], [1.35, 7.18, 1.99], [6.72, 10.09, 4.34], [1.12, 7.96, 6.53], [6.75, 0.54, 0.75], [0.08, 10.05, 4.75], [4.95, 0.84, 6.16], [8.37, 4.18, 7.92], [4.47, 3.61, 0.52]], "Fe": [[3.29, 4.11, 4.74], [5.01, 4.88, 9.61], [2.59, 5.87, 3.02], [7.95, 2.35, 1.06], [6.35, 4.02, 7.89], [4.86, 2.9, 6.2], [1.93, 0.22, 9.89], [5.7, 6.29, 7.45], [10.09, 7.41, 7.61], [2.07, 9.55, 5.46], [5.94, 2.61, 10.1], [0.48, 10.51, 1.15], [5.52, 7.45, 0.23], [5.66, 3.57, 4.01], [8.83, 10.69, 0.91], [9.82, 9.93, 3.01], [0.02, 5.97, 3.3], [3.72, 4.87, 7.18], [4.6, 9.85, 5.05], [10.62, 1.26, 5.64], [7.52, 0.49, 2.78], [8.58, 4.09, 3.05], [1.59, 6.3, 7.68], [10.14, 5.05, 8.53], [4.32, 9.89, 7.45], [4.61, 5.97, 5.07], [2.31, 3.9, 0.68], [3.75, 3.53, 2.41], [8.63, 10.46, 5.08], [6.61, 10.38, 6.48], [6.19, 1.27, 4.53], [10.56, 5.58, 6.04], [1.85, 1.79, 1.68], [1.39, 3.77, 6.47], [7.74, 0.99, 9.71], [7.25, 9.22, 10.57], [2.9, 10.41, 1.47], [4.05, 5.65, 0.99], [8.14, 8.73, 7.36], [5.97, 1.44, 7.91], [9.99, 2.88, 7.5], [6.91, 5.56, 4.41], [10.5, 9.65, 6.7], [1.54, 2.52, 4.31], [3.38, 7.98, 1.53], [10.27, 3.69, 4.71], [5.96, 8.42, 8.45], [1.66, 6.05, 0.51], [1.38, 0.26, 3.52], [3.73, 7.88, 4.03], [5.64, 6.98, 2.7], [1.6, 8.64, 0.08], [5.39, 1.88, 1.69], [7.78, 8.79, 2.93], [3.52, 2.08, 10.22], [0.91, 3.9, 2.49], [3.56, 7.78, 6.6], [8.31, 6.45, 2.78], [0.47, 0.83, 8.0], [8.12, 5.83, 6.64], [2.05, 6.45, 5.32], [8.68, 0.64, 7.47], [1.26, 8.6, 3.28], [1.79, 9.16, 8.16], [8.1, 3.68, 9.87], [0.32, 6.95, 9.64]], "Zr": [[9.83, 7.93, 1.26], [3.45, 7.21, 9.32], [9.88, 9.6, 9.39], [10.43, 1.96, 10.36], [6.54, 4.7, 1.42], [6.41, 7.96, 5.37], [7.81, 6.52, 9.48], [4.79, 10.44, 10.07], [9.85, 1.79, 2.9], [7.87, 2.89, 5.67], [5.38, 9.69, 2.31], [3.77, 1.33, 3.93], [2.83, 1.45, 7.19], [9.86, 4.82, 0.72], [1.96, 3.96, 9.02], [9.65, 7.82, 4.86]]}}, "density": {"method": "The volume that VASP's r²SCAN gave after the learned potential's quench.", "known_error": "Against 31 measured amorphous metals it was 3% high on average, and its root-mean-square error in a change was 9%.", "g_per_cm3": 7.18}}